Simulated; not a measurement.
{"formula": "LiCdInBr4", "space_group": "P2_1/m", "property": "Bader charges", "method": {"name": "r²SCAN+rVV10, with Bader's analysis of the density", "program": "our DFT code", "known_error": "In our tests on over 100 crystals, our DFT code's and VASP's mean charges of an element differed by 0.01 e in the median, and by about 0.3 e at most, in perchlorates, where our DFT code's match a calculation with all the electrons."}, "notes": ["Sites are numbered by element in the order of the structure's list, and are given only where an element's atoms differ by 0.05 e or more.", "A Bader charge is not an oxidation state: in a salt it's usually smaller, and in an alloy it also counts how the atoms share the space.", "Our own script averages the atoms' charges, and gives any maximum of the density on a bond between two like atoms of a non-metal or metalloid to those atoms.", "The remaining notes are on the crystal's structure and ground state.", "The gap of a halide in r²SCAN+rVV10 is typically 25 to 35% too narrow, by our tests."], "caution": "The crystal's structure or ground state is in some doubt; see the notes after the results.", "structure": {"cell": {"a": 6.576, "b": 7.337, "c": 8.51, "beta": 100.07}, "sites": [["Li", "2e", 0.1687, 0.25, 0.3171], ["Cd", "2e", 0.6903, 0.25, 0.386], ["In", "2e", 0.3127, 0.25, 0.9331], ["Br", "2e", 0.0427, 0.25, 0.577], ["Br", "2e", 0.8535, 0.25, 0.1091], ["Br", "4f", 0.4146, -0.0062, 0.2829]], "relaxed_in": "r²SCAN+rVV10", "starting_structure": "a calculated one from the Alexandria database"}, "values": {"mean_charges_e": {"Li": 0.89, "Cd": 1.04, "In": 0.77, "Br": -0.68}, "charges_of_unlike_sites_e": {"Br1": -0.65, "Br2": -0.72, "Br3": -0.67}, "mean_basin_volumes_Å3": {"Li": 3.7, "Cd": 19.1, "In": 31.0, "Br": 37.1}}, "ground_state": {"method": "r²SCAN+rVV10", "program": "our DFT code", "energy_above_hull_meV_per_atom": 79, "magnetic_order": "none"}, "notes_on_the_results": {"notes": ["The remaining notes are on the crystal's structure and ground state.", "The crystal's relaxation moved far from the starting structure."]}, "run_times": {"this_property": ["Our DFT code, r²SCAN+rVV10 single point with Bader charges (14 atoms, 112 k-points): 13 s on 16 vCPUs (Intel Xeon)."]}}